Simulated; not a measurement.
{"formula": "ZrNiSi", "space_group": "P2_1/m", "property": "electric field gradients and quadrupole couplings", "method": {"name": "r²SCAN", "program": "our DFT code", "known_error": "In our tests on 74 crystals, 83 quadrupole couplings of various elements lay typically 10% from the measured ones, and within 25% four times in five, though small ones can be far off."}, "notes": ["The gradients are for atoms at rest. Vzz is the tensor's principal value of largest size. A coupling is the size of eQVzz/h, for the isotope's tabulated quadrupole moment Q (Stone, IAEA, INDC(NDS)-0833, 2021). A site's number counts its element's sites in the structure's order."], "caution": "Some of these results are doubtful; see the notes after them.", "values": {"sites": {"Zr1": {"Vzz_1e21_V_per_m2": -2.55, "asymmetry": 0.77, "isotope": "91Zr", "quadrupole_coupling_size_MHz": 10.9, "highest_NQR_line_MHz": 2.99}, "Zr2": {"Vzz_1e21_V_per_m2": -3.04, "asymmetry": 0.52, "isotope": "91Zr", "quadrupole_coupling_size_MHz": 12.9, "highest_NQR_line_MHz": 3.71}, "Zr3": {"Vzz_1e21_V_per_m2": -2.76, "asymmetry": 0.01, "isotope": "91Zr", "quadrupole_coupling_size_MHz": 11.8, "highest_NQR_line_MHz": 3.53}, "Ni1": {"Vzz_1e21_V_per_m2": 1.6, "asymmetry": 0.24, "Vzz_axis": "at 67° to its shortest bond (to Si)", "isotope": "61Ni", "quadrupole_coupling_size_MHz": 6.25, "highest_NQR_line_MHz": 3.16}, "Ni2": {"Vzz_1e21_V_per_m2": 2.23, "asymmetry": 0.2, "Vzz_axis": "at 72° to its shortest bond (to Si)", "isotope": "61Ni", "quadrupole_coupling_size_MHz": 8.74, "highest_NQR_line_MHz": 4.4}, "Ni3": {"Vzz_1e21_V_per_m2": -1.77, "asymmetry": 0.43, "Vzz_axis": "along b", "isotope": "61Ni", "quadrupole_coupling_size_MHz": 6.92, "highest_NQR_line_MHz": 3.57}, "Si1": {"Vzz_1e21_V_per_m2": 2.17, "asymmetry": 0.31}, "Si2": {"Vzz_1e21_V_per_m2": -2.07, "asymmetry": 0.17}, "Si3": {"Vzz_1e21_V_per_m2": 2.48, "asymmetry": 0.04}}}, "structure": {"cell": {"a": 6.375, "b": 3.838, "c": 10.909, "beta": 90.16}, "sites": [["Zr", "2e", 0.0101, 0.25, 0.2982], ["Zr", "2e", 0.5124, 0.25, 0.3743], ["Zr", "2e", 0.6589, 0.25, 0.0748], ["Ni", "2e", 0.0061, 0.25, 0.9106], ["Ni", "2e", 0.1447, 0.25, 0.5416], ["Ni", "2e", 0.6516, 0.25, 0.7947], ["Si", "2e", 0.225, 0.25, 0.0907], ["Si", "2e", 0.2782, 0.25, 0.7526], ["Si", "2e", 0.7749, 0.25, 0.5735]], "relaxed_in": "r²SCAN", "starting_structure": "a calculated one from the Alexandria database"}, "ground_state": {"method": "r²SCAN", "program": "our DFT code", "energy_above_hull_meV_per_atom": 16, "magnetic_order": "none"}, "notes_on_the_results": {"notes": ["By Löwdin's projections, Ni1's d orbitals hold 8.85 electrons, and dxy + dx²−y² − (dxz + dyz)/2 − dz² is +0.03, with z along the axis of Vzz; Ni2's d orbitals hold 8.84 electrons, and dxy + dx²−y² − (dxz + dyz)/2 − dz² is +0.04, with z along the axis of Vzz; Ni3's d orbitals hold 8.83 electrons, and dxy + dx²−y² − (dxz + dyz)/2 − dz² is −0.05, with z along the axis of Vzz. These counts move charge from anions to cations, so they compare only between sites with like neighbours, and to about 0.03 electron. A positive imbalance makes Vzz more positive, but uneven p orbitals, which aren't counted, often outweigh it.", "The gradient at Ni1, Ni2 and Ni3 is less sure than the known error says. In our repeats of gradients over 0.3 × 10²¹ V/m² that passed our other checks, our DFT code's and VASP's sizes differed by over a quarter at 17 of 48 sites of Ni and 12 of 44 of Ir, against 4% of all others.", "At Zr1, Zr2, Zr3, Si1, Si2 and Si3, a coarser mesh of k-points may change the gradient by up to a quarter, or by 0.04 × 10²¹ V/m² where it is small.", "The remaining notes are on the crystal's structure and ground state.", "The crystal lies 16 meV per atom above another structure of this formula, one from the Materials Project in space group Pnma."]}, "run_times": {"this_property": ["Our DFT code, r²SCAN single point with electric field gradients, 2 runs (18 atoms): 36 s (336 k-points) and 45 s (672 k-points) on 16 vCPUs (Intel Xeon).", "Our DFT code, r²SCAN single point (18 atoms, 336 k-points): 38 s on 16 vCPUs (Intel Xeon).", "Together these used 32 vCPU-minutes."]}}